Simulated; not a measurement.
{"formula": "C15H14O3", "space_group": "Pc", "property": "effective masses", "method": {"name": "r²SCAN+rVV10 without spin–orbit coupling or phonons, as the bare bands' conductivity masses, averaged over each edge's carriers at 300 K", "program": "The DFT code and BoltzTraP2 26.3.1"}, "notes": ["A carrier's mass is the harmonic mean over directions.", "The distance to the next band is the least at one k-point, among the states within 0.1 eV of the edge.", "A density-of-states mass gives the effective density of states at 300 K, and can lie under the conductivity mass where a band isn't parabolic.", "Values are capped at 50 mₑ. A heavier mass is only rough, and the interpolation's noise can make it far too light.", "Coordinates of k are in the reciprocal axes of the conventional cell.", "The remaining notes are on the crystal's structure and ground state.", "In a crystal of molecules, the gap in r²SCAN+rVV10 was typically 35 to 45% narrower than by G₀W₀ in our tests."], "structure": {"cell": {"a": 13.013, "b": 6.676, "c": 6.493, "beta": 96.75}, "sites": [["C", "2a", 0, 0.168, 0], ["C", "2a", 0.0524, 0.3105, 0.6905], ["C", "2a", 0.08, 0.2371, 0.8914], ["C", "2a", 0.1891, 0.2373, 0.9855], ["C", "2a", 0.2095, 0.287, 0.1984], ["C", "2a", 0.2658, 0.1975, 0.8607], ["C", "2a", 0.3009, 0.3096, 0.3231], ["C", "2a", 0.3739, 0.2036, 0.9019], ["C", "2a", 0.4076, 0.2856, 0.2902], ["C", "2a", 0.4376, 0.2424, 0.0829], ["C", "2a", 0.5875, 0.2056, 0.9055], ["C", "2a", 0.7399, 0.3145, 0.4332], ["C", "2a", 0.8726, 0.2416, 0.7085], ["C", "2a", 0.8984, 0.1678, 0.9096], ["C", "2a", 0.9505, 0.3158, 0.5989], ["H", "2a", 0.0175, 0.1077, 0.1553], ["H", "2a", 0.1121, 0.3692, 0.6041], ["H", "2a", 0.141, 0.3166, 0.2743], ["H", "2a", 0.2384, 0.1541, 0.7026], ["H", "2a", 0.295, 0.3557, 0.4817], ["H", "2a", 0.4134, 0.1743, 0.7668], ["H", "2a", 0.5637, 0.3193, 0.789], ["H", "2a", 0.5687, 0.0559, 0.8441], ["H", "2a", 0.6559, 0.304, 0.4094], ["H", "2a", 0.67, 0.216, 0.9536], ["H", "2a", 0.7642, 0.4709, 0.4258], ["H", "2a", 0.7737, 0.2283, 0.3143], ["H", "2a", 0.8374, 0.1082, 0.9921], ["H", "2a", 0.9331, 0.3761, 0.4439], ["O", "2a", 0.4765, 0.3039, 0.4389], ["O", "2a", 0.5402, 0.2397, 0.0907], ["O", "2a", 0.7711, 0.2326, 0.6342]], "relaxed_in": "r²SCAN+rVV10", "starting_structure": "a measured one from the Crystallography Open Database"}, "values": {"electron_mass_mₑ": 23, "electron_masses_by_direction_mₑ": {"along b": 11, "along c": 24, "normal to the bc plane": "over 50"}, "electron_density_of_states_mass_mₑ": 20, "effective_density_of_conduction_states_at_300_K_per_cm3": 2.2e+21, "conduction_bottom_at": "zone-boundary point k = (0.5, 0.5, −0.5)", "distance_to_the_next_conduction_band_eV": 0.0, "hole_mass_mₑ": 13, "hole_masses_by_direction_mₑ": {"along b": 6.4, "at 3° from c": 19, "at 3° from the normal to the bc plane": "over 50"}, "hole_density_of_states_mass_mₑ": 7.9, "effective_density_of_valence_states_at_300_K_per_cm3": 5.6e+20, "valence_top_at": "zone-boundary point k = (0.5, 0, 0)", "distance_to_the_next_valence_band_eV": 0.0}, "ground_state": {"method": "r²SCAN+rVV10", "program": "dft", "energy_above_hull_meV_per_atom": 237, "magnetic_order": "none"}, "notes_on_the_results": {"notes": ["Electrons, whose edge lies at the zone-boundary point k = (0.5, 0.5, −0.5): 11.4 mₑ along b, 24.3 along c and 410 normal to the bc plane, with a harmonic mean of 22.8. Their density-of-states mass, with all bands and valleys, is 19.7 mₑ. Two bands meet at the edge, to within 5 meV.", "Holes, whose edge lies at the zone-boundary point k = (0.5, 0, 0): 6.43 mₑ along b, 19.0 at 3° from c and 67 at 3° from the normal to the bc plane, with a harmonic mean of 13.5. Their density-of-states mass, with all bands and valleys, is 7.91 mₑ. At the edge's own wavevector, the next band lies 0.10 eV lower. Among the states within 0.1 eV of the edge, that vertical distance falls to zero.", "The remaining notes are on the crystal's structure and ground state.", "Its volume ends 7% smaller than in the measured structure from which it began. The calculation leaves out thermal and zero-point expansion."], "on_the_method": {"known_error": "We have no test on crystals of molecules or on bands as narrow as its electrons' and holes', whose masses depend strongly on the functional, and whose real carriers often hop as small polarons."}}, "run_times": {"this_property": ["r²SCAN+rVV10 single point with band energies, 6 runs (64 atoms, 18 k-points): from 7 s (bands at 1 k-point) to 2.8 min (bands at 320 k-points) on 16 vCPUs, summing to 7.7 min.", "BoltzTraP2, band interpolation and Boltzmann transport (64 atoms, 6 bands, 240 irreducible k-points): 3 s on 4 vCPUs (AMD EPYC).", "Together these used 2.0 vCPU-hours."]}}